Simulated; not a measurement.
{"material": "monolayer WSSe (Se side down) on Mo(110)", "family": "contacts to monolayer semiconductors", "design": {"channel": "Se-down-WSSe", "contact": "Mo", "face": null}, "system": "monolayer WSSe (Se side down) on Mo(110)", "channel": "WSSe (Se side down)", "contact": "Mo", "contact_structure": "bcc", "contact_face": "(110)", "method": "One unstrained sheet on a slab of the contact, relaxed in r²SCAN+rVV10 by our DFT code, with 0.1 eV of Gaussian smearing, from a structure that the learned potential PET-MAD had chosen and relaxed. The free sheet's HSE06 band edges, with spin–orbit shifts from r²SCAN in VASP, are placed by the electrostatic potential at the sheet's innermost atoms. The values are the cells' weighted mean.", "check_against_measurements": {"summary": "Against published spectra of 18 monolayers on clean conductors (such as those of Bruix et al.), hole barriers were 0.20 eV off (root mean square, and 0.64 at worst), and the change from one channel to another 0.13 eV off, while three monolayer transistors' electron barriers (Xing et al. and Liu et al.) were 0.16 to 0.63 eV under the calculated ones. The change from one contact to another is much less sure: in those spectra it was 0.23 eV off, no better than predicting no change (0.20), and in devices, mostly of thicker flakes that were calculated as one sheet, it was 0.34 eV off against 0.42, a gain that rests on one laboratory's series, with only 5 of 14 large calculated changes measured at half their size or more. One more measured contact gave no result, as its relaxation didn't settle. A later comparison, with one spectrum each of MoSSe, WSSe, PtTe₂, phosphorene, arsenene and PbI₂ (such as that of Sakano et al.), was worse: their hole barriers were 0.38 eV off (0.73 for phosphorene), and a change of channel 0.41 eV, against 0.73 for predicting none. Beyond those, only the dichalcogenides of Mo and W, PtSe₂, InSe and GaSe were compared. The other properties, the metallic compounds and most of the other contacts weren't.", "properties": {"electron barrier": {"bar": "missed, with an error of 0.23 eV in a change of contact in spectra, against 0.20 for predicting no change, though it met the bar in devices and, over all the spectra, for a change of channel", "least_change_taken_as_resolved": "0.45 eV"}, "hole barrier": {"bar": "missed, with an error of 0.23 eV in a change of contact in spectra, against 0.20 for predicting no change, though it met the bar in devices and, over all the spectra, for a change of channel", "least_change_taken_as_resolved": "0.45 eV"}}, "failed": {"a barrier's change between two contacts, against spectra": "an error in a change of 0.23 eV, against a bar of 0.40 and 0.20 for predicting no change, though it beat that against devices"}}, "limits": "This is an ideal, clean and static contact to an undoped sheet, unlike a metal that is evaporated straight onto one. The free sheet's edges are moved rigidly, which leaves out the contact's screening of the gap and the mixing of their states. Barriers read from transistors can be far lower. Only pure Fe, Co and Ni have spin, and no charge density wave is looked for. The sheet can shift one thin slab's work function by up to about 0.3 eV.", "notes": ["its edges are moved with the potential at its middle, so once carriers enter a band that lies on one side, the barriers can be off by about 0.3 eV"], "caution": "Some of these results are doubtful; see the notes after them.", "definitions": "The electron barrier is the sheet's conduction edge less the Fermi level, and the hole barrier the Fermi level less its valence edge. The spacing is between the two facing planes of atoms. The work of separation parts the two without letting either relax.", "free_sheet": {"structure": "Janus 2H", "lattice_A": [3.233, 3.233], "ionisation_energy_eV": 5.216, "electron_affinity_eV": 3.286}, "values": {"electron_barrier_eV": 0.891, "hole_barrier_eV": 1.039, "work_function_of_slab_underside_eV": 4.677, "vacuum_level_change_on_adding_sheet_eV": 0.169, "rigid_work_of_separation_J_per_m2": 1.379, "spacing_between_outer_planes_A": 2.532}, "cells": [{"contact_thickness": "4 planes", "contact_strains": [0.0284, -0.0204], "area_A2": 63.36, "weight": 0.5, "values": {"electron_barrier_eV": 0.91, "hole_barrier_eV": 1.02, "work_function_of_slab_underside_eV": 4.672, "vacuum_level_change_on_adding_sheet_eV": 0.191, "rigid_work_of_separation_J_per_m2": 1.395, "spacing_between_outer_planes_A": 2.528}, "largest_force_eV_per_A": 0.011, "structure_from_learned_potential": {"cell_A": [[3.233, 0.0, 0.0], [-1.616, 19.599, 0.0], [0.0, 0.0, 26.378]], "symbols": ["W", "S", "Se", "W", "S", "Se", "W", "S", "Se", "W", "S", "Se", "W", "S", "Se", "W", "S", "Se", "W", "S", "Se", "Mo", "Mo", "Mo", "Mo", "Mo", "Mo", "Mo", "Mo", "Mo", "Mo", "Mo", "Mo", "Mo", "Mo", "Mo", "Mo", "Mo", "Mo", "Mo", "Mo", "Mo", "Mo", "Mo", "Mo", "Mo", "Mo", "Mo", "Mo", "Mo", "Mo", "Mo", "Mo", "Mo", "Mo", "Mo", "Mo"], "positions_A": [[0.773, 8.236, 17.779], [0.853, 10.087, 19.333], [0.853, 10.141, 16.078], [2.493, 11.04, 17.82], [2.518, 12.892, 19.378], [2.535, 12.92, 16.132], [0.909, 13.829, 17.85], [0.876, 15.729, 19.333], [0.898, 15.665, 16.095], [2.478, 16.643, 17.782], [2.403, 18.508, 19.299], [2.42, 18.516, 16.021], [0.762, 19.434, 17.77], [0.701, 21.271, 19.354], [0.689, 21.35, 16.113], [2.301, 22.238, 17.847], [2.309, 24.105, 19.378], [2.288, 24.092, 16.132], [0.696, 25.029, 17.838], [0.751, 26.921, 19.324], [0.729, 26.87, 16.068], [1.83, 2.174, 13.598], [0.124, 0.006, 13.544], [1.757, 6.537, 13.569], [0.213, 4.359, 13.603], [1.428, 10.886, 13.575], [-0.033, 8.711, 13.518], [1.419, 15.248, 13.589], [-0.23, 13.063, 13.602], [-0.074, 17.415, 13.537], [0.0, 2.178, 11.395], [1.616, 0.0, 11.395], [0.0, 6.533, 11.395], [1.616, 4.355, 11.395], [0.0, 10.888, 11.395], [1.616, 8.711, 11.395], [0.0, 15.244, 11.395], [1.616, 13.066, 11.395], [1.616, 17.421, 11.395], [1.616, 2.178, 9.14], [0.0, 0.0, 9.14], [1.616, 6.533, 9.14], [0.0, 4.355, 9.14], [1.616, 10.888, 9.14], [0.0, 8.711, 9.14], [1.616, 15.244, 9.14], [0.0, 13.066, 9.14], [0.0, 17.421, 9.14], [0.0, 2.178, 7.0], [1.616, 0.0, 7.0], [0.0, 6.533, 7.0], [1.616, 4.355, 7.0], [0.0, 10.888, 7.0], [1.616, 8.711, 7.0], [0.0, 15.244, 7.0], [1.616, 13.066, 7.0], [1.616, 17.421, 7.0]]}, "structure_after_dft": {"cell_A": [[3.233, 0.0, 0.0], [-1.616, 19.599, 0.0], [0.0, 0.0, 26.378]], "symbols": ["W", "S", "Se", "W", "S", "Se", "W", "S", "Se", "W", "S", "Se", "W", "S", "Se", "W", "S", "Se", "W", "S", "Se", "Mo", "Mo", "Mo", "Mo", "Mo", "Mo", "Mo", "Mo", "Mo", "Mo", "Mo", "Mo", "Mo", "Mo", "Mo", "Mo", "Mo", "Mo", "Mo", "Mo", "Mo", "Mo", "Mo", "Mo", "Mo", "Mo", "Mo", "Mo", "Mo", "Mo", "Mo", "Mo", "Mo", "Mo", "Mo", "Mo"], "positions_A": [[0.786, 8.24, 17.771], [0.865, 10.074, 19.336], [0.864, 10.147, 16.071], [2.5, 11.031, 17.834], [2.518, 12.884, 19.381], [2.529, 12.912, 16.138], [0.906, 13.824, 17.859], [0.869, 15.724, 19.331], [0.898, 15.669, 16.091], [2.476, 16.642, 17.79], [2.4, 18.499, 19.31], [2.424, 18.525, 16.025], [0.766, 19.433, 17.792], [0.714, 21.265, 19.366], [0.707, 21.336, 16.118], [2.319, 22.225, 17.861], [2.328, 24.103, 19.373], [2.309, 24.083, 16.133], [0.713, 25.026, 17.837], [0.772, 26.921, 19.307], [0.736, 26.877, 16.046], [1.813, 2.18, 13.586], [0.142, 0.007, 13.538], [1.713, 6.545, 13.562], [0.182, 4.367, 13.582], [1.437, 10.889, 13.571], [-0.071, 8.72, 13.512], [1.468, 15.257, 13.573], [-0.199, 13.07, 13.588], [-0.018, 17.431, 13.533], [0.0, 2.178, 11.387], [1.616, 0.0, 11.387], [0.0, 6.533, 11.387], [1.616, 4.355, 11.387], [0.0, 10.888, 11.387], [1.616, 8.711, 11.387], [0.0, 15.244, 11.387], [1.616, 13.066, 11.387], [1.616, 17.421, 11.387], [1.616, 2.178, 9.148], [0.0, 0.0, 9.148], [1.616, 6.533, 9.148], [0.0, 4.355, 9.148], [1.616, 10.888, 9.148], [0.0, 8.711, 9.148], [1.616, 15.244, 9.148], [0.0, 13.066, 9.148], [0.0, 17.421, 9.148], [0.0, 2.178, 7.022], [1.616, 0.0, 7.022], [0.0, 6.533, 7.022], [1.616, 4.355, 7.022], [0.0, 10.888, 7.022], [1.616, 8.711, 7.022], [0.0, 15.244, 7.022], [1.616, 13.066, 7.022], [1.616, 17.421, 7.022]]}}, {"contact_thickness": "5 planes", "contact_strains": [0.0284, -0.0204], "area_A2": 63.36, "weight": 0.5, "values": {"electron_barrier_eV": 0.873, "hole_barrier_eV": 1.057, "work_function_of_slab_underside_eV": 4.681, "vacuum_level_change_on_adding_sheet_eV": 0.147, "rigid_work_of_separation_J_per_m2": 1.363, "spacing_between_outer_planes_A": 2.535}, "largest_force_eV_per_A": 0.013, "structure_from_learned_potential": {"cell_A": [[3.233, 0.0, 0.0], [-1.616, 19.599, 0.0], [0.0, 0.0, 28.616]], "symbols": ["W", "S", "Se", "W", "S", "Se", "W", "S", "Se", "W", "S", "Se", "W", "S", "Se", "W", "S", "Se", "W", "S", "Se", "Mo", "Mo", "Mo", "Mo", "Mo", "Mo", "Mo", "Mo", "Mo", "Mo", "Mo", "Mo", "Mo", "Mo", "Mo", "Mo", "Mo", "Mo", "Mo", "Mo", "Mo", "Mo", "Mo", "Mo", "Mo", "Mo", "Mo", "Mo", "Mo", "Mo", "Mo", "Mo", "Mo", "Mo", "Mo", "Mo", "Mo", "Mo", "Mo", "Mo", "Mo", "Mo", "Mo", "Mo", "Mo"], "positions_A": [[0.777, 8.241, 20.016], [0.856, 10.093, 21.571], [0.857, 10.148, 18.317], [2.496, 11.046, 20.058], [2.52, 12.898, 21.616], [2.537, 12.926, 18.37], [0.91, 13.835, 20.087], [0.877, 15.736, 21.57], [0.9, 15.672, 18.332], [2.479, 16.65, 20.02], [2.404, 18.514, 21.538], [2.421, 18.524, 18.259], [0.763, 19.441, 20.009], [0.704, 21.278, 21.592], [0.691, 21.356, 18.352], [2.304, 22.244, 20.086], [2.313, 24.112, 21.616], [2.291, 24.098, 18.37], [0.7, 25.036, 20.075], [0.755, 26.927, 21.561], [0.732, 26.877, 18.304], [1.833, 2.174, 15.837], [0.128, 0.005, 15.783], [1.758, 6.537, 15.806], [0.215, 4.359, 15.84], [1.426, 10.885, 15.814], [-0.035, 8.711, 15.757], [1.419, 15.248, 15.827], [-0.231, 13.063, 15.84], [-0.073, 17.415, 15.775], [0.0, 2.178, 13.631], [1.616, 0.0, 13.631], [0.0, 6.533, 13.631], [1.616, 4.355, 13.631], [0.0, 10.888, 13.631], [1.616, 8.711, 13.631], [0.0, 15.244, 13.631], [1.616, 13.066, 13.631], [1.616, 17.421, 13.631], [1.616, 2.178, 11.379], [0.0, 0.0, 11.379], [1.616, 6.533, 11.379], [0.0, 4.355, 11.379], [1.616, 10.888, 11.379], [0.0, 8.711, 11.379], [1.616, 15.244, 11.379], [0.0, 13.066, 11.379], [0.0, 17.421, 11.379], [0.0, 2.178, 9.141], [1.616, 0.0, 9.141], [0.0, 6.533, 9.141], [1.616, 4.355, 9.141], [0.0, 10.888, 9.141], [1.616, 8.711, 9.141], [0.0, 15.244, 9.141], [1.616, 13.066, 9.141], [1.616, 17.421, 9.141], [1.616, 2.178, 7.0], [0.0, 0.0, 7.0], [1.616, 6.533, 7.0], [0.0, 4.355, 7.0], [1.616, 10.888, 7.0], [0.0, 8.711, 7.0], [1.616, 15.244, 7.0], [0.0, 13.066, 7.0], [0.0, 17.421, 7.0]]}, "structure_after_dft": {"cell_A": [[3.233, 0.0, 0.0], [-1.616, 19.599, 0.0], [0.0, 0.0, 28.616]], "symbols": ["W", "S", "Se", "W", "S", "Se", "W", "S", "Se", "W", "S", "Se", "W", "S", "Se", "W", "S", "Se", "W", "S", "Se", "Mo", "Mo", "Mo", "Mo", "Mo", "Mo", "Mo", "Mo", "Mo", "Mo", "Mo", "Mo", "Mo", "Mo", "Mo", "Mo", "Mo", "Mo", "Mo", "Mo", "Mo", "Mo", "Mo", "Mo", "Mo", "Mo", "Mo", "Mo", "Mo", "Mo", "Mo", "Mo", "Mo", "Mo", "Mo", "Mo", "Mo", "Mo", "Mo", "Mo", "Mo", "Mo", "Mo", "Mo", "Mo"], "positions_A": [[0.786, 8.246, 20.003], [0.868, 10.082, 21.567], [0.869, 10.154, 18.305], [2.502, 11.041, 20.066], [2.522, 12.894, 21.613], [2.535, 12.918, 18.369], [0.91, 13.833, 20.09], [0.875, 15.731, 21.565], [0.903, 15.677, 18.325], [2.482, 16.647, 20.024], [2.404, 18.507, 21.541], [2.427, 18.529, 18.258], [0.77, 19.439, 20.022], [0.716, 21.273, 21.594], [0.706, 21.34, 18.348], [2.32, 22.233, 20.089], [2.327, 24.112, 21.601], [2.307, 24.09, 18.362], [0.712, 25.035, 20.065], [0.771, 26.927, 21.539], [0.736, 26.886, 18.278], [1.809, 2.178, 15.811], [0.134, 0.005, 15.762], [1.716, 6.544, 15.789], [0.179, 4.366, 15.805], [1.44, 10.885, 15.799], [-0.065, 8.718, 15.735], [1.468, 15.256, 15.798], [-0.195, 13.07, 15.811], [-0.026, 17.43, 15.762], [0.0, 2.178, 13.622], [1.616, 0.0, 13.622], [0.0, 6.533, 13.622], [1.616, 4.355, 13.622], [0.0, 10.888, 13.622], [1.616, 8.711, 13.622], [0.0, 15.244, 13.622], [1.616, 13.066, 13.622], [1.616, 17.421, 13.622], [1.616, 2.178, 11.391], [0.0, 0.0, 11.391], [1.616, 6.533, 11.391], [0.0, 4.355, 11.391], [1.616, 10.888, 11.391], [0.0, 8.711, 11.391], [1.616, 15.244, 11.391], [0.0, 13.066, 11.391], [0.0, 17.421, 11.391], [0.0, 2.178, 9.156], [1.616, 0.0, 9.156], [0.0, 6.533, 9.156], [1.616, 4.355, 9.156], [0.0, 10.888, 9.156], [1.616, 8.711, 9.156], [0.0, 15.244, 9.156], [1.616, 13.066, 9.156], [1.616, 17.421, 9.156], [1.616, 2.178, 7.036], [0.0, 0.0, 7.036], [1.616, 6.533, 7.036], [0.0, 4.355, 7.036], [1.616, 10.888, 7.036], [0.0, 8.711, 7.036], [1.616, 15.244, 7.036], [0.0, 13.066, 7.036], [0.0, 17.421, 7.036]]}}], "notes_on_the_results": {"notes": ["the sheet is polar, so its ionisation energy and affinity are those of the side that faces the contact; on the free sheet's far side the vacuum level differs from that side's by +0.71 eV, in r²SCAN", "the sheet is chemically bound, by over 1 J/m², so mixed states may lie in its gap, and the barriers only say where the free sheet's edges would lie"]}, "run_times": ["starting structure from the learned potential PET-MAD, 2 runs (57 to 66 atoms): 30 to 33 s each on 16 vCPUs (AMD EPYC).", "r²SCAN+rVV10 relaxation in our DFT code, 2 runs (57 to 66 atoms): 259 to 443 s each on 16 vCPUs (AMD EPYC).", "r²SCAN+rVV10 single point in our DFT code, 2 runs (57 to 66 atoms): 120 to 168 s each on 16 vCPUs (AMD EPYC).", "r²SCAN+rVV10 single points on the whole and its two parts in our DFT code, 2 runs (57 to 66 atoms): 189 to 349 s each on 16 vCPUs (AMD EPYC, Intel Xeon)."]}